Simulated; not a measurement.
{"formula": "Ti2Zn3", "space_group": "I4/mmm", "property": "electric field gradients and quadrupole couplings", "method": {"name": "r²SCAN", "program": "dft", "known_error": "In our tests on 74 crystals, none a known magnet or with a U, 83 quadrupole couplings lay typically 10% from the measured ones, but small ones can be far off, and in four salts with nearly degenerate d orbitals Fe's Mössbauer splittings were mostly 1.6 to 3 times too large."}, "notes": ["The gradients are for atoms at rest. Vzz is the tensor's principal value of largest size. A coupling is the size of eQVzz/h, for the isotope's tabulated quadrupole moment Q (Stone, IAEA, INDC(NDS)-0833, 2021). A site's number counts its element's sites in the structure's order.", "The gradients are those of the magnetic state, whose order, uneven filling of the orbitals or slight distortion can give a site a gradient or an asymmetry that the structure's symmetry forbids. Where it makes a site's atoms differ, the largest is given. An NQR line leaves out the hyperfine field of that order, which would split it.", "The remaining notes are on the crystal's structure and ground state.", "r²SCAN can give a metal moments that are too large, or that the real one lacks, and can choose the wrong order."], "caution": "Some of these results are doubtful; see the notes after them.", "values": {"sites": {"Ti": {"Vzz_1e21_V_per_m2": 1.7, "asymmetry": 0.0, "isotope": "49Ti", "quadrupole_coupling_size_MHz": 10.1, "highest_NQR_line_MHz": 2.17}, "Zn1": {"Vzz_1e21_V_per_m2": -4.64, "asymmetry": 0.0, "Vzz_axis": "along c", "isotope": "67Zn", "quadrupole_coupling_size_MHz": 13.7, "highest_NQR_line_MHz": 4.11}, "Zn2": {"Vzz_1e21_V_per_m2": -1.38, "asymmetry": 0.0, "Vzz_axis": "along c", "isotope": "67Zn", "quadrupole_coupling_size_MHz": 4.08, "highest_NQR_line_MHz": 1.22}}}, "structure": {"cell": {"a": 2.821, "c": 18.893}, "sites": [["Ti", "4e", 0, 0, 0.3977], ["Zn", "2a", 0, 0, 0], ["Zn", "4e", 0, 0, 0.2045]], "relaxed_in": "r²SCAN", "starting_structure": "a calculated one from the Alexandria database"}, "ground_state": {"method": "r²SCAN", "program": "dft", "energy_above_hull_meV_per_atom": 34, "magnetic_order": "antiferromagnetic"}, "notes_on_the_results": {"notes": ["At Ti, a coarser mesh of k-points may change the gradient by up to a quarter, or by 0.04 × 10²¹ V/m² where it is small."]}, "run_times": {"this_property": ["r²SCAN single point with electric field gradients, 2 runs (10 atoms, spin-polarised): 57 s (1,296 k-points) and 81 s (2,646 k-points) on 16 vCPUs (AMD EPYC)."]}}